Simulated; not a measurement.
{"formula": "Dy3BeCrS7", "space_group": "P6_3", "property": "magnetic ordering temperature, exchange couplings and magnons", "method": {"name": "r²SCAN linear response, with a classical Monte Carlo", "program": "Our DFT code and UppASD 6.0.2"}, "notes": ["These values belong to the calculated collinear order, which may well not be the real one, and another order would have others.", "The spins are turned slightly, with all the electrons free to relax, and the energy is mapped on E = −Σ J e·e over pairs of unit vectors, so a positive J favours parallel spins.", "The model leaves out anisotropy, which can hold a collinear order against a small gain.", "The Curie–Weiss temperature is much rougher than an ordering temperature, and can have the wrong sign where couplings compete.", "A coupling's neighbours are the number of such pairs that an atom of its first site has, on average.", "With the same couplings, quantum spins S would have mean-field and Curie–Weiss temperatures (S + 1)/S times as large as these classical ones.", "The remaining notes are on the crystal's structure and ground state.", "Dy is calculated as trivalent, with its 4f electrons held in the core, so their moment and levels are left out. Its PAW file is pslibrary's, regenerated with an added f projector that was set by agreement with VASP.", "r²SCAN can choose the wrong magnetic order, or give one to a crystal that really has none."], "caution": "Some of these results are doubtful; see the notes after them.", "values": {"neel_temperature_without_4f_moments_K": null, "mean_field_temperature_without_4f_moments_K": 201, "curie_weiss_temperature_without_4f_moments_K": -174, "model_keeps_the_order": false, "magnon_bandwidth_meV": null, "mean_spins_with_what_they_induce_μB": {"Cr": 2.86}, "chief_couplings": [{"pair": "Cr–Cr", "distance_Å": 3.01, "neighbours": 2, "spins": "opposed", "J_meV": -24.2}, {"pair": "Cr–Cr", "distance_Å": 6.02, "neighbours": 2, "spins": "parallel", "J_meV": 1.7}, {"pair": "Cr–Cr", "distance_Å": 10.01, "neighbours": 12, "spins": "opposed", "J_meV": 0.02}]}, "structure": {"cell": {"a": 9.552, "c": 6.016}, "sites": [["Dy", "6c", 0.1552, 0.3949, 0], ["Be", "2b", "1/3", "2/3", 0.4127], ["Cr", "2a", 0, 0, 0.3301], ["S", "2b", "1/3", "2/3", 0.7629], ["S", "6c", 0.096, 0.2275, 0.5863], ["S", "6c", 0.1005, 0.5785, 0.2788]], "relaxed_in": "r²SCAN", "starting_structure": "a calculated one from the Materials Project"}, "ground_state": {"method": "r²SCAN", "program": "our DFT code", "energy_above_hull_meV_per_atom": 43, "magnetic_order_without_4f_moments": "antiferromagnetic"}, "notes_on_the_results": {"notes": ["In this calculation it is an insulator. The 4f spins of Dy are left out, since those electrons are held in the core. So these results are for the other spins alone. In the real crystal the 4f spins couple to those, which can change the order, its temperature and its magnons, most where the other spins' own couplings are weak.", "All of one atom's couplings add up to: Cr +51.6 meV. In such a sum each counts as positive where it favours this order. The model fades them out between 7 and 14 Å, and each sum is of the faded ones, though the chief couplings are given whole. In the model, parallel spins lie 48 meV per spin above this order, with the structure held.", "Cooled in UppASD, the model ends in a spiral or canted state, 0.11 meV per spin below this order. That gain is 0.4% of the cooled state's energy. In that state the Cr–Cr pairs at 10.01 Å that are opposed in this order have a mean cosine of +0.49, and the Cr–Cr pairs at 11.29 Å that are parallel in this order have a mean cosine of −0.49.", "In a classical Monte Carlo (UppASD) the cooled state orders at 11 K, against 201 K in mean field. Since that state isn't the collinear order that was calculated, only the mean-field figure, which is nearly the same for both, is given as a value. Its couplings of over a twentieth of the strongest join the spins only into chains. The Monte Carlo's figure then rests on what little holds the order together, and on the shape of the sample that was simulated, so it isn't given as a value. Whether and where the real crystal orders would also depend on quantum fluctuations and on the anisotropy, which is left out.", "The response is on a k-mesh of 45 points, with a smearing of 0.05 eV.", "For Cr, Mn, Fe and Ni, r²SCAN's couplings are usually too strong (judging by Alaei et al., arXiv:2504.15764). Classical spins order too low, which partly hides that in the temperature.", "The remaining notes are on the crystal's structure and ground state.", "Without a U, the gap in r²SCAN of a compound with moments on an open d shell can be several times too narrow."]}, "run_times": {"this_property": ["Our DFT code, r²SCAN single point (24 atoms, 45 k-points, spin-polarised, light settings): 17 s on 16 vCPUs (AMD EPYC).", "Our DFT code, r²SCAN single point with exchange couplings (24 atoms, 45 k-points, spin-polarised): 2.6 min on 16 vCPUs (Intel Xeon).", "UppASD, classical Heisenberg Monte Carlo temperature scan with the model's ground state (2 spins and 50 couplings per cell, supercells of some thousands of spins): 2.3 min on 2 vCPUs (AMD EPYC).", "Together these used 50 vCPU-minutes."]}}